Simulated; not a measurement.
{"formula": "ZrMnFe", "space_group": "Amm2", "property": "plasma frequency and Fermi velocity", "method": {"name": "r²SCAN", "program": "The DFT code and BoltzTraP2 26.3.1", "known_error": "In our tests on 28 metals, its plasma frequencies missed the measured ones by 13% in the median and were mostly too high, most of all in the magnets Fe and FeSn, at 1.7 and 2.6 times the measured."}, "notes": ["BoltzTraP2 interpolated the bands from 887 irreducible k-points. The sums over the Fermi surface are at 300 K, without spin–orbit coupling, averaged over magnetic domains. The plasma frequency is Drude's, unscreened. All electrons are taken to have one mean free path λ, which isn't calculated. Correlations that make electrons heavier are left out.", "These are the figures of the magnetic order that is given, and can change much with that order.", "The remaining notes are on the crystal's structure and ground state.", "r²SCAN puts the magnetic metals Cr, Fe and Co too low in energy beside many of their compounds, so one that has been made can seem unstable, most of all where that element is among its competing phases.", "r²SCAN can give a metal moments that are too large, or that the real one lacks, and can choose the wrong order.", "r²SCAN's large moments on Mn made several metals' volumes over 5% too large in our tests."], "caution": "The crystal's structure or ground state is in some doubt; see the notes after the results.", "structure": {"cell": {"a": 8.276, "b": 5.062, "c": 8.956}, "sites": [["Zr", "4c", 0.1929, 0, 0], ["Zr", "4c", 0.3164, 0, 0.3341], ["Mn", "2a", 0, 0, 0.4936], ["Mn", "2b", 0.5, 0, 0.8351], ["Mn", "4d", 0, 0.2485, 0.2452], ["Fe", "4c", 0.254, 0, 0.665], ["Fe", "4e", 0.5, 0.249, 0.5851]], "relaxed_in": "r²SCAN", "starting_structure": "a calculated one from the Materials Project"}, "values": {"plasma_frequency_eV": 2.08, "rms_fermi_velocity_1e5_m_per_s": 2.07, "resistivity_times_mean_free_path_1e-16_ohm_m2": 25.1, "lowest_plasma_frequency_eV": 2.01, "highest_plasma_frequency_eV": 2.12, "resistivity_times_mean_free_path_along_best_axis_1e-16_ohm_m2": 24.1, "resistivity_times_mean_free_path_along_worst_axis_1e-16_ohm_m2": 27.1, "spin_polarisation_of_current_percent": 18}, "ground_state": {"method": "r²SCAN", "program": "dft", "energy_above_hull_meV_per_atom": 43, "magnetic_order": "ferrimagnetic"}, "notes_on_the_results": {"notes": ["The plasma frequency is 2.12 eV along a, 2.10 along c and 2.01 along b, with a root mean square of 2.08.", "The resistivity times λ is 24.1 × 10⁻¹⁶ Ω m² along a, 24.1 along c and 27.1 along b, with a harmonic mean of 25.1.", "The mean plasma frequency is 1.60 eV for the majority spin and 1.33 eV for the minority spin, which add in squares. In these sums the two spins have 0.33 and 0.28 states per eV and atom, with root-mean-square velocities of 2.15 and 1.95 × 10⁵ m/s. With one relaxation time, the current's spin polarisation is 18%, in favour of the majority spin.", "The remaining notes are on the crystal's structure and ground state.", "In its magnetic order, a distortion strains the crystal by up to 1.0% and shifts atoms by up to 0.05 Å, which is averaged out in the structure that is given."]}, "run_times": {"this_property": ["r²SCAN single point with band energies, 7 runs (12 atoms, 480 k-points, spin-polarised): from 58 s (bands at 126 k-points) to 1.9 min (bands at 320 k-points) on 16 vCPUs (AMD EPYC), summing to 11 min.", "BoltzTraP2, band interpolation and Boltzmann transport, 3 runs (12 atoms, 17 bands): from 6 s (126 irreducible k-points) to 9 s (887 irreducible k-points) on 4 vCPUs (AMD EPYC), summing to 21 s.", "Together these used 3.0 vCPU-hours."]}}